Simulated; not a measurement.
{"material": "amorphous La₂O₃", "defect": "interstitial Ni", "method": "These results are calculated by density functional theory, in the hybrid HSE06 unless a key names another functional. The film is modelled by 6 periodic cells, with no surface, which were chosen from 9 for a low energy and a wide gap. First the learned potential PET-MAD-S 1.6 quenched them from the melt at about 400 K/ps, with springs to keep hot anions from pairing. r²SCAN then aged each by keeping whichever of over 100 local disturbances lowered it, and r²SCAN+rVV10 relaxed it to zero stress. Plain r²SCAN then relaxed its atoms once more. Each site is a random hollow of a cell. The film only relaxes about the defect, and isn't melted or annealed with it, so an impurity that was there during growth may be bonded otherwise. The search can move the defect by a bond or more, and to another place at each charge. Our plane-wave PAW DFT code relaxed each charge at fixed volume and spin, first in r²SCAN (500 eV) from distorted starts and from the neighbouring charges' structures, and then in HSE06 (450 eV) from the best of those, and at some sites also from the bond that two holes make in the cell with nothing added, at Γ. Spin–orbit coupling and zero-point motion are left out. Charged cells have Kumagai and Oba's correction, and vertical levels that of Gake et al., both in our own code, with the film's dielectric constants from perturbation theory in r²SCAN, at Γ in one to three of its cells. A carrier that is trapped away from the defect gets a point charge of its own, even in a neutral cell. Where such a neutral has one pair and no spin, the defect's point charge is shifted by the dipole of the ions' moves. With a distant carrier the correction is rough, and can be off by more than the error stated below.", "known_error": "In our tests, mostly on vacancies, H and main-group guests in oxides and nitrides, a site's thermodynamic level in HSE06 moved by 0.05 eV in VASP at the same structures (root mean square), by 0.2 in a cell four times as large, and by 0.2 with 60% more starts, which moved a mean of six sites by 0.1. Most hardly moved, and a few by 1 eV or more. Those starts moved HSE06's vertical levels by 0.4 eV, and formation energies in both HSE06 and r²SCAN by 0.2, apart from two sites in Si₃N₄. Where we compared them, HSE06's gaps of such cells lay from about 1.5 eV under measured ones (SiO₂ and AlN) to about 1 over (Nb₂O₅), so whether a level near an edge is in a real film's gap isn't settled.", "check_against_measurements": "In HSE06, eleven vertical levels in amorphous oxides were 0.9 eV from measured absorption, photoemission and detrapping energies (root mean square), which misses our bar of 0.6, though an absorption also has the attraction that these leave out. The error in a change was 1.2 eV, against 2.1 for predicting none. HSE06's thermodynamic levels in two silicate glasses failed against redox potentials in melts: under 80% of pairs were in order, and changes were worse than predicting none. A melt compensates each charge and these cells don't, and the errors follow the defect's charge, by about 1 eV for each unit.", "definitions": "A level is the Fermi level at which two relaxed charges are equal in energy, whatever barrier lies between them. A vertical level keeps the atoms of its first charge, and has no attraction between electron and hole. Each method's edges are its own highest filled and lowest empty levels of the same cell with nothing added. They can be tail states, and they and the film's own traps can lie on the miscoordinated atoms that a fast quench leaves. U is the level at which a charge gains an electron less that at which it loses one. It is given only at sites where every carrier is on or beside the defect, and the spin on the Ni changes in both steps with no bond between anions made or broken, so its mean needn't be the difference of the mean levels. A carrier counts as spread if under about half of it lies in a sphere of 15 atoms' volume. So small a cell can't hold a shallow, hydrogen-like state. A state with no unpaired electron is spin-restricted. Each method has its own state of each charge, which is the lowest that it found before any correction, except that one with a spread carrier has to be 0.7 eV lower to count, and one with a carrier trapped elsewhere 0.5 eV. Charges that weren't tried can be lower, as the film itself can trap further carriers. A bond is any contact within 0.45 Å of the covalent radii's sum that no third atom bridges at over 80°. But two cations, or two anions, that have two N or O neighbours in common count as bonded only if they share a filled orbital near the gap. Formation energies have the Fermi level at the method's own valence edge, and exchange atoms with fcc Ni. They leave out what the glass itself gained, where undoing the defect shows a gain. If the Ni held all the change, its formal valence would be the charge. An atom's spin or share is that in its Voronoi cell. Where a state lists contacts between the film's cations, two that have an N or O neighbour in common appear only if they share a filled orbital near the gap. A real bond can be missing from that list.", "charges_tried": ["+4", "+3", "+2", "+1", "0"], "site": "4 of 6", "place_angstrom": [10.35, 0.77, 8.92], "the_host_cells_atoms_by_number_of_bonds_in_r2scan": {"La": {"5": 1, "6": 29, "7": 12}, "O": {"3": 2, "4": 48, "5": 13}}, "structure_before_relaxing_made_from_the_r2scan_host": {"lattice_angstrom": [[11.757, 0.444, 0.135], [0.454, 12.668, -0.64], [0.139, -0.635, 12.331]], "positions_angstrom": {"La1": [8.71, 5.43, 1.19], "La2": [9.55, 11.95, 7.87], "La3": [7.86, 2.36, 2.75], "La4": [1.95, 3.36, 6.98], "La5": [11.93, 8.4, 2.04], "La6": [4.25, 1.99, 0.21], "La7": [7.84, 1.66, 11.31], "La8": [10.74, 0.7, 5.07], "La9": [5.92, 7.7, 11.26], "La10": [7.96, 8.59, 8.49], "La11": [1.58, 0.22, 9.69], "La12": [5.89, 8.88, 5.01], "La13": [4.77, 3.44, 4.09], "La14": [8.48, 4.96, 9.33], "La15": [11.64, 6.86, 7.69], "La16": [9.58, 9.23, 5.08], "La17": [0.75, 4.05, 10.49], "La18": [1.77, 1.39, 3.23], "La19": [6.97, 2.6, 7.31], "La20": [8.02, 5.66, 5.15], "La21": [7.64, 12.29, 4.85], "La22": [10.27, 7.35, 11.23], "La23": [2.16, 4.77, 1.53], "La24": [5.25, -0.96, 9.1], "La25": [11.74, 10.65, 10.45], "La26": [5.3, 6.48, 2.18], "La27": [1.14, 10.42, 6.13], "La28": [3.4, 10.69, 11.77], "La29": [4.45, 4.34, 10.56], "La30": [5.99, 12.09, 1.92], "La31": [3.02, 10.23, 2.89], "La32": [3.41, 8.79, 8.27], "La33": [8.03, 10.83, 11.3], "La34": [2.44, 7.03, 4.78], "La35": [10.4, 11.67, 1.53], "La36": [8.1, 8.89, 1.88], "La37": [10.56, 2.59, 7.92], "La38": [-0.41, 4.47, 4.18], "La39": [3.42, 0.09, 6.18], "La40": [2.16, 7.85, -0.99], "La41": [11.33, 1.46, 12.9], "La42": [5.42, 6.02, 7.64], "O43": [1.22, 5.28, 5.9], "O44": [2.26, 9.37, 10.19], "O45": [12.27, 3.6, 2.28], "O46": [11.42, 0.79, 2.72], "O47": [8.13, 8.54, 11.21], "O48": [9.83, 7.42, 1.35], "O49": [8.14, 11.16, 1.25], "O50": [3.04, 2.19, 5.17], "O51": [7.15, 7.37, 3.6], "O52": [9.23, 4.46, 3.45], "O53": [9.61, 6.99, 8.87], "O54": [2.68, 3.68, -0.59], "O55": [0.21, 11.49, 8.22], "O56": [11.57, 2.82, 5.55], "O57": [4.14, 5.89, 12.44], "O58": [7.67, 10.12, 3.98], "O59": [8.8, 4.18, 7.06], "O60": [11.78, 2.26, 10.63], "O61": [3.45, 11.12, 7.32], "O62": [9.78, 4.99, 11.3], "O63": [6.14, 4.03, 8.84], "O64": [3.19, -0.22, 2.12], "O65": [0.87, 6.11, 3.08], "O66": [4.05, 6.95, 9.64], "O67": [11.14, 9.86, 0.01], "O68": [1.39, 9.01, 4.0], "O69": [4.2, 7.62, 6.37], "O70": [7.09, 7.39, 6.56], "O71": [13.69, 14.31, 7.12], "O72": [5.5, 10.52, 0.1], "O73": [5.76, 9.51, 9.17], "O74": [6.49, 4.34, 2.66], "O75": [6.12, 1.35, 4.09], "O76": [7.22, -0.28, 10.12], "O77": [0.99, 5.61, 12.44], "O78": [6.4, 1.03, 0.96], "O79": [5.87, 2.76, 11.55], "O80": [8.88, 1.02, 6.71], "O81": [3.78, -0.25, 10.81], "O82": [12.29, 7.08, 9.96], "O83": [5.61, 0.5, 7.2], "O84": [6.84, 6.63, 9.42], "O85": [1.34, 8.31, 6.98], "O86": [6.98, 7.05, 0.62], "O87": [3.42, 2.74, 2.22], "O88": [8.81, 0.43, 3.86], "O89": [9.71, -0.54, 12.38], "O90": [10.12, 6.95, 5.48], "O91": [10.69, 11.2, 5.74], "O92": [6.01, 4.39, 5.95], "O93": [0.95, -0.69, 11.87], "O94": [3.63, 5.39, 3.43], "O95": [8.66, 2.35, 9.26], "O96": [4.29, 8.31, 3.43], "O97": [7.96, 10.53, 6.83], "O98": [9.0, 3.03, 0.78], "O99": [5.02, 11.23, 4.12], "O100": [2.27, 9.46, 0.83], "O101": [10.22, 9.7, 2.94], "O102": [9.67, 10.15, 9.38], "O103": [11.62, 4.51, 8.41], "O104": [2.73, 4.11, 9.02], "O105": [1.92, 11.98, 4.32], "Ni106": [10.35, 0.77, 8.92]}}, "gap_in_hse06_ev": 4.81, "gap_in_r2scan_ev": 3.78, "levels": [{"charges": "+4/+3", "above_valence_edge_in_hse06_ev": 0.63, "below_conduction_edge_in_hse06_ev": 4.18, "above_valence_edge_in_r2scan_ev": -0.07, "notes_on_hse06": ["Here a carrier lies mainly on the film's atoms beyond the defect's first neighbours at charge +4, in a trap that the film has anyway or that the defect made."]}, {"charges": "+3/+2", "above_valence_edge_in_hse06_ev": 1.05, "below_conduction_edge_in_hse06_ev": 3.76, "above_valence_edge_in_r2scan_ev": 0.73}, {"charges": "+2/+1", "above_valence_edge_in_hse06_ev": 2.57, "below_conduction_edge_in_hse06_ev": 2.24, "above_valence_edge_in_r2scan_ev": 1.71}, {"charges": "+1/0", "above_valence_edge_in_hse06_ev": 3.31, "below_conduction_edge_in_hse06_ev": 1.51, "above_valence_edge_in_r2scan_ev": 2.21}], "vertical_levels": [{"from_charge": "+3", "to_charge": "+2", "above_valence_edge_in_hse06_ev": 2.38, "below_conduction_edge_in_hse06_ev": 2.43}, {"from_charge": "+2", "to_charge": "+3", "above_valence_edge_in_hse06_ev": -0.14, "below_conduction_edge_in_hse06_ev": 4.96, "notes_on_hse06": ["Here it lies within the valence band."]}, {"from_charge": "+2", "to_charge": "+1", "above_valence_edge_in_hse06_ev": 3.9, "below_conduction_edge_in_hse06_ev": 0.91}, {"from_charge": "+1", "to_charge": "+2", "above_valence_edge_in_hse06_ev": 1.13, "below_conduction_edge_in_hse06_ev": 3.68}, {"from_charge": "0", "to_charge": "+1", "above_valence_edge_in_hse06_ev": 2.25, "below_conduction_edge_in_hse06_ev": 2.57}], "u_by_charge_in_hse06_ev": {"+2": 1.52, "+1": 0.74}, "states_in_hse06": [{"charge": "+4", "unpaired_electrons": 2, "carriers": "some trapped elsewhere in the film", "lowest_of_the_charges_tried_at_fermi_levels": "below 0.63 eV", "formation_energy_in_r2scan_ev": -3.26, "correction_included_in_hse06_ev": 1.46, "bonds_of_the_added_Ni": "O at 1.90, O at 1.91, O at 1.94, O at 2.00 Å", "new_bonds_between_anions": ["O55–O71 at 1.46 Å"], "atoms_with_most_spin": [{"atom": "Ni106", "spin": 1.7}], "trapped_pairs": [{"what": "two holes, in a new bond", "mainly_on": [{"atom": "O55", "from_the_added_atom_angstrom": 4.6, "bonds": "O at 1.46, La at 2.56, La at 2.60, La at 2.64, La at 2.67 Å"}, {"atom": "O71", "from_the_added_atom_angstrom": 4.4, "bonds": "O at 1.46, La at 2.60, La at 2.65, La at 2.77, La at 3.07 Å"}]}], "other_minima": [{"uncorrected_energy_over_this_in_hse06_ev": 0.06, "unpaired_electrons": 4}, {"uncorrected_energy_over_this_in_hse06_ev": 0.06, "unpaired_electrons": 2}, {"uncorrected_energy_over_this_in_hse06_ev": 0.75, "unpaired_electrons": 2, "carriers": "on or beside the defect"}], "unpaired_electrons_tried_in_either_method": [0, 2, 4], "starts": {"HSE06": 4, "r²SCAN": 37}, "largest_force_ev_per_angstrom": 0.026, "relaxed_positions_of_atoms_that_moved_over_0.15_angstrom": {"La1": [8.56, 5.48, 1.31], "La4": [1.8, 3.28, 6.85], "La7": [7.6, 1.57, 11.4], "La11": [1.71, 0.58, 9.84], "La14": [8.25, 5.06, 9.29], "La16": [9.73, 9.21, 5.15], "La17": [0.92, 4.12, 10.4], "La19": [6.71, 2.61, 7.1], "La23": [2.03, 4.68, 1.59], "La33": [8.19, 10.79, 11.31], "La37": [10.27, 2.76, 7.78], "La39": [3.69, -0.03, 6.03], "La41": [11.36, 1.31, 13.15], "O45": [12.24, 3.51, 2.46], "O46": [11.51, 0.64, 2.84], "O47": [8.13, 8.55, 11.05], "O55": [0.35, 11.72, 8.23], "O56": [11.66, 2.8, 5.73], "O57": [4.3, 6.0, 12.18], "O58": [7.81, 9.98, 4.11], "O59": [8.57, 4.15, 7.1], "O60": [11.75, 2.43, 10.97], "O61": [3.45, 11.31, 7.26], "O62": [9.53, 5.03, 11.31], "O63": [6.0, 3.99, 8.73], "O66": [3.75, 6.69, 9.34], "O71": [12.23, 13.26, 7.41], "O72": [5.56, 10.67, -0.06], "O73": [5.64, 9.49, 9.01], "O80": [8.75, 1.1, 6.8], "O82": [12.27, 6.93, 9.97], "O83": [5.7, 0.38, 7.2], "O84": [6.68, 6.69, 9.38], "O89": [9.84, -0.57, 12.55], "O93": [1.04, -0.55, 11.8], "O95": [8.89, 2.6, 9.7], "O97": [8.19, 10.47, 6.84], "O98": [9.09, 3.16, 0.56], "O99": [5.19, 11.18, 3.99], "O102": [9.81, 10.24, 9.42], "O104": [2.48, 2.9, 9.02], "Ni106": [10.0, 3.19, 11.18]}}, {"charge": "+3", "unpaired_electrons": 3, "carriers": "on or beside the defect", "lowest_of_the_charges_tried_at_fermi_levels": "above 0.63 eV and below 1.05 eV", "formation_energy_in_r2scan_ev": -3.33, "correction_included_in_hse06_ev": 0.85, "bonds_of_the_added_Ni": "O at 1.79, O at 1.82, O at 1.82, O at 1.93 Å", "atoms_with_most_spin": [{"atom": "Ni106", "spin": 2.01}, {"atom": "O60", "spin": 0.28, "from_the_added_atom_angstrom": 1.8, "bonds": "Ni at 1.79, La at 2.43, La at 2.49, La at 2.80 Å"}, {"atom": "O95", "spin": 0.26, "from_the_added_atom_angstrom": 1.8, "bonds": "Ni at 1.82, La at 2.42, La at 2.43, La at 2.68 Å"}, {"atom": "O62", "spin": 0.24, "from_the_added_atom_angstrom": 1.8, "bonds": "Ni at 1.82, La at 2.46, La at 2.49, La at 2.60 Å"}], "other_minima": [{"uncorrected_energy_over_this_in_hse06_ev": 0.36, "unpaired_electrons": 1}, {"uncorrected_energy_over_this_in_hse06_ev": 0.37, "unpaired_electrons": 3, "carriers": "some trapped elsewhere in the film"}, {"uncorrected_energy_over_this_in_hse06_ev": 3.06, "unpaired_electrons": 3, "carriers": "some trapped elsewhere in the film"}], "unpaired_electrons_tried_in_either_method": [1, 3], "starts": {"HSE06": 4, "r²SCAN": 36}, "largest_force_ev_per_angstrom": 0.036, "relaxed_positions_of_atoms_that_moved_over_0.15_angstrom": {"La1": [8.61, 5.45, 1.3], "La3": [7.74, 2.28, 2.61], "La4": [2.1, 3.44, 6.98], "La7": [7.46, 1.83, 11.11], "La14": [8.48, 5.03, 9.18], "La17": [1.18, 4.25, 10.36], "La29": [4.74, 4.47, 10.65], "La35": [10.38, 11.54, 1.61], "La37": [10.68, 2.71, 7.7], "La41": [11.36, 1.28, 13.17], "La42": [5.22, 6.05, 7.65], "O46": [11.5, 0.61, 2.82], "O54": [2.85, 3.87, -0.63], "O57": [4.3, 6.14, 12.34], "O60": [11.88, 2.6, 11.12], "O61": [3.39, 11.31, 7.39], "O63": [6.55, 3.38, 9.29], "O66": [4.0, 7.15, 9.63], "O71": [13.47, 14.65, 7.41], "O72": [5.46, 10.64, -0.02], "O73": [5.76, 9.54, 9.02], "O79": [5.84, 3.04, 12.04], "O83": [5.69, 0.38, 7.16], "O84": [6.68, 6.4, 9.45], "O89": [9.8, -0.63, 12.57], "O92": [5.86, 4.32, 6.1], "O95": [9.29, 2.52, 9.68], "O97": [8.18, 10.36, 6.8], "O98": [9.1, 3.16, 0.35], "O104": [3.14, 4.31, 8.86], "Ni106": [10.19, 3.16, 11.13]}}, {"charge": "+2", "unpaired_electrons": 2, "carriers": "on or beside the defect", "lowest_of_the_charges_tried_at_fermi_levels": "above 1.05 eV and below 2.57 eV", "formation_energy_in_r2scan_ev": -2.59, "correction_included_in_hse06_ev": 0.46, "bonds_of_the_added_Ni": "O at 1.90, O at 1.91, O at 1.95, O at 2.03 Å", "atoms_with_most_spin": [{"atom": "Ni106", "spin": 1.7}], "other_minima": [{"uncorrected_energy_over_this_in_hse06_ev": 0.22, "unpaired_electrons": 2}], "unpaired_electrons_tried_in_either_method": [0, 2], "starts": {"HSE06": 2, "r²SCAN": 27}, "largest_force_ev_per_angstrom": 0.035, "relaxed_positions_of_atoms_that_moved_over_0.15_angstrom": {"La1": [8.55, 5.48, 1.3], "La14": [8.39, 5.01, 9.21], "La17": [1.12, 4.18, 10.37], "La19": [6.89, 2.6, 7.09], "La29": [4.65, 4.44, 10.54], "La37": [10.58, 2.69, 7.78], "La41": [11.39, 1.32, 13.1], "O46": [11.51, 0.66, 2.81], "O54": [2.85, 3.86, -0.61], "O57": [4.28, 6.08, 12.33], "O60": [11.88, 2.46, 10.98], "O61": [3.41, 11.28, 7.36], "O62": [9.51, 5.02, 11.32], "O63": [6.24, 3.94, 8.74], "O71": [13.43, 14.54, 7.31], "O72": [5.53, 10.68, -0.04], "O95": [9.09, 2.55, 9.67], "O97": [8.2, 10.4, 6.79], "O98": [9.15, 3.18, 0.54], "O104": [2.97, 4.2, 8.9], "Ni106": [10.15, 3.23, 11.16]}}, {"charge": "+1", "unpaired_electrons": 1, "carriers": "on or beside the defect", "lowest_of_the_charges_tried_at_fermi_levels": "above 2.57 eV and below 3.31 eV", "formation_energy_in_r2scan_ev": -0.88, "correction_included_in_hse06_ev": 0.18, "bonds_of_the_added_Ni": "O at 1.86, O at 1.98, O at 2.00 Å", "atoms_with_most_spin": [{"atom": "Ni106", "spin": 0.94}], "other_minima": [{"uncorrected_energy_over_this_in_hse06_ev": 0.11, "unpaired_electrons": 1}], "unpaired_electrons_tried_in_either_method": [1, 3], "starts": {"HSE06": 2, "r²SCAN": 24}, "largest_force_ev_per_angstrom": 0.019, "relaxed_positions_of_atoms_that_moved_over_0.15_angstrom": {"La17": [1.08, 4.17, 10.39], "La29": [4.63, 4.45, 10.59], "La37": [10.49, 2.78, 7.65], "La41": [11.34, 1.39, 13.06], "O54": [2.86, 3.85, -0.6], "O57": [4.26, 6.08, 12.37], "O60": [11.99, 2.39, 10.95], "O62": [9.63, 4.85, 11.28], "O71": [13.93, 14.41, 7.22], "O95": [8.84, 2.48, 9.42], "O97": [8.12, 10.47, 6.78], "O103": [11.82, 4.51, 8.34], "O104": [2.97, 4.26, 8.94], "Ni106": [10.28, 3.06, 10.65]}}, {"charge": "0", "unpaired_electrons": 0, "carriers": "on or beside the defect", "lowest_of_the_charges_tried_at_fermi_levels": "above 3.31 eV", "formation_energy_in_r2scan_ev": 1.33, "bonds_of_the_added_Ni": "O at 1.81, O at 1.88, La at 2.68, La at 3.43 Å", "unpaired_electrons_tried_in_either_method": [0, 2], "starts": {"HSE06": 1, "r²SCAN": 26}, "largest_force_ev_per_angstrom": 0.015, "relaxed_positions_of_atoms_that_moved_over_0.15_angstrom": {"La37": [10.33, 2.86, 7.48], "O55": [0.34, 11.33, 8.22], "O59": [8.66, 4.28, 7.01], "O60": [11.9, 2.27, 10.87], "O71": [14.07, 14.3, 7.18], "O97": [8.13, 10.56, 6.83], "Ni106": [10.28, 2.21, 10.07]}}]}